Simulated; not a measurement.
{"series": "Capture at the (+2/+1) level of Fe_Ga in β-Ga₂O₃, alone and with a neighbouring defect", "what_changes": "the neighbour", "about": "These values are gathered from the members' own records, and the series may have further members that aren't given here. A pair of members is compared in the methods that have both. The methods disagree on it if two put it in opposite orders, each by more than any stated margin, and it's otherwise too close to tell if one is within that margin. Signs are counted likewise. A percentage is null where the mean size is within the margin. Agreement between methods doesn't show that they're right.", "quantities": [{"quantity": "the level above the valence band, in eV", "methods_and_checks": ["DFT, in supercells of 120 to 224 sites, with the screened hybrid HSE06, r²SCAN with 1/ε∞ of exact exchange (DD-r²SCAN), the middle-range hybrid HISS and plain r²SCAN. Each has its own band edges and its own curves, along the line between the two charges' minima. A small v is a vacancy. HSE06's levels passed their lab check, missing 55 measured ones, mostly in Si, Ge and GaN, by 0.13 eV on average (10% of the gap), while HISS's and r²SCAN's failed it. HSE06's differences within a host missed by 0.14 eV, nearly their own mean size, its only three in oxides were about 0.4 eV too shallow, and no gate oxide or silicon nitride was checked."], "members": [{"member": "Fe_Ga–H_i", "note": "It lies on site 2 of Ga's 2 kinds (6 O at a mean 2.00 Å in the crystal). Its own record has further notes.", "HSE06": 0.32, "DD-r²SCAN": 0.55, "HISS": 0.45}, {"member": "Fe_Ga–Li_Ga", "note": "Its own record has further notes.", "HSE06": 0.4, "HISS": 0.69, "r²SCAN": 0.3}, {"member": "Fe_Ga–Li_i", "note": "It lies on site 2 of Ga's 2 kinds (6 O at a mean 2.00 Å in the crystal). Its own record has further notes.", "HSE06": 0.35, "HISS": 0.5, "r²SCAN": 0.2}, {"member": "F_O–Fe_Ga", "note": "It lies on site 1 of O's 3 kinds (3 Ga at a mean 1.91 Å in the crystal) and site 2 of Ga's 2 kinds (6 O at a mean 2.00 Å in the crystal). Its own record has further notes.", "HSE06": 0.33, "DD-r²SCAN": 0.56, "HISS": 0.48, "r²SCAN": 0.18}, {"member": "Fe_Ga–Si_Ga", "note": "Its own record has further notes.", "HSE06": 0.41, "DD-r²SCAN": 0.65, "HISS": 0.56, "r²SCAN": 0.26}, {"member": "Fe_Ga–Zn_Ga", "note": "Its own record has further notes. It's outside the gap in r²SCAN.", "HSE06": 0.37, "DD-r²SCAN": 1.09, "HISS": 0.9, "r²SCAN": -0.27}, {"member": "Fe_Ga–Ge_Ga", "note": "Its own record has further notes.", "HSE06": 0.37, "HISS": 0.52, "r²SCAN": 0.22}]}, {"quantity": "the mean of the two charges' relaxation energies, in eV", "methods_and_checks": ["DFT, in supercells of 120 to 224 sites, with the screened hybrid HSE06, r²SCAN with 1/ε∞ of exact exchange (DD-r²SCAN), the middle-range hybrid HISS and plain r²SCAN. Each has its own band edges and its own curves, along the line between the two charges' minima. A small v is a vacancy. These missed their lab check: 20 in HSE06, mostly in GaN, were too large by 0.17 eV on average (53% of their mean), as an offset and not a factor, though changes within a host were good to 28%."], "members": [{"member": "Fe_Ga–H_i", "note": "It lies on site 2 of Ga's 2 kinds (6 O at a mean 2.00 Å in the crystal). Its own record has further notes. HSE06's, DD-r²SCAN's and r²SCAN's rest on an extended curve.", "HSE06": 1.1, "DD-r²SCAN": 1.06, "r²SCAN": 1.02}, {"member": "Fe_Ga–Li_Ga", "note": "Its own record has further notes. r²SCAN's rests on an extended curve.", "HSE06": 1.0, "DD-r²SCAN": 1.0, "HISS": 1.24, "r²SCAN": 0.92}, {"member": "Fe_Ga–Li_i", "note": "It lies on site 2 of Ga's 2 kinds (6 O at a mean 2.00 Å in the crystal). Its own record has further notes. HSE06's and r²SCAN's rest on an extended curve.", "HSE06": 1.08, "DD-r²SCAN": 1.04, "HISS": 1.18, "r²SCAN": 0.95}, {"member": "F_O–Fe_Ga", "note": "It lies on site 1 of O's 3 kinds (3 Ga at a mean 1.91 Å in the crystal) and site 2 of Ga's 2 kinds (6 O at a mean 2.00 Å in the crystal). Its own record has further notes. HSE06's, DD-r²SCAN's and r²SCAN's rest on an extended curve.", "HSE06": 1.11, "DD-r²SCAN": 1.09, "HISS": 1.21, "r²SCAN": 1.02}, {"member": "Fe_Ga–Si_Ga", "note": "Its own record has further notes. r²SCAN's rests on an extended curve.", "HSE06": 1.07, "DD-r²SCAN": 1.06, "r²SCAN": 0.96}, {"member": "Fe_Ga–Zn_Ga", "note": "Its own record has further notes. HSE06's, DD-r²SCAN's and r²SCAN's rest on an extended curve. In HSE06, DD-r²SCAN and HISS Fe_Ga–Zn_Ga(+1) changes its electronic state on the way to the conduction band, probably as its remaining hole hops to the carrier's atom.", "DD-r²SCAN": 1.29, "HISS": 1.38}, {"member": "Fe_Ga–Ge_Ga", "note": "Its own record has further notes. r²SCAN's rests on an extended curve.", "HSE06": 1.06, "DD-r²SCAN": 1.04, "HISS": 1.17, "r²SCAN": 0.95}]}, {"quantity": "the classical barrier to capturing an electron, in eV, where the level is in the gap and the curves give one under 2.5", "methods_and_checks": ["DFT, in supercells of 120 to 224 sites, with the screened hybrid HSE06, r²SCAN with 1/ε∞ of exact exchange (DD-r²SCAN), the middle-range hybrid HISS and plain r²SCAN. Each has its own band edges and its own curves, along the line between the two charges' minima. A small v is a vacancy. These missed their lab check: half of 16 in HSE06 were 0.12 to 2.3 eV where the measured activation energy is under 0.09, so a high one doesn't show that the real capture is slow."], "members": [{"member": "Fe_Ga–H_i", "note": "It lies on site 2 of Ga's 2 kinds (6 O at a mean 2.00 Å in the crystal). Its own record has further notes."}, {"member": "Fe_Ga–Li_Ga", "note": "Its own record has further notes. HSE06's, HISS's and r²SCAN's rest on an extended curve."}, {"member": "Fe_Ga–Li_i", "note": "It lies on site 2 of Ga's 2 kinds (6 O at a mean 2.00 Å in the crystal). Its own record has further notes."}, {"member": "F_O–Fe_Ga", "note": "It lies on site 1 of O's 3 kinds (3 Ga at a mean 1.91 Å in the crystal) and site 2 of Ga's 2 kinds (6 O at a mean 2.00 Å in the crystal). Its own record has further notes."}, {"member": "Fe_Ga–Si_Ga", "note": "Its own record has further notes."}, {"member": "Fe_Ga–Zn_Ga", "note": "Its own record has further notes. HSE06's is 0.8 to 1.6, by whether the extension is straight or follows the carrier's eigenvalue, whose 0.8 is usually the nearer. HISS's rests on an extended curve. In HSE06 and HISS Fe_Ga–Zn_Ga(+1) changes its electronic state on the way to the conduction band, probably as its remaining hole hops to the carrier's atom."}, {"member": "Fe_Ga–Ge_Ga", "note": "Its own record has further notes."}]}, {"quantity": "the classical barrier to capturing a hole, in eV, where the level is in the gap and the curves give one under 2.5", "methods_and_checks": ["DFT, in supercells of 120 to 224 sites, with the screened hybrid HSE06, r²SCAN with 1/ε∞ of exact exchange (DD-r²SCAN), the middle-range hybrid HISS and plain r²SCAN. Each has its own band edges and its own curves, along the line between the two charges' minima. A small v is a vacancy. These missed their lab check: half of 16 in HSE06 were 0.12 to 2.3 eV where the measured activation energy is under 0.09, so a high one doesn't show that the real capture is slow."], "members": [{"member": "Fe_Ga–H_i", "note": "It lies on site 2 of Ga's 2 kinds (6 O at a mean 2.00 Å in the crystal). Its own record has further notes. DD-r²SCAN's and r²SCAN's rest on an extended curve.", "DD-r²SCAN": 0.05}, {"member": "Fe_Ga–Li_Ga", "note": "Its own record has further notes. HISS's rests on an extended curve.", "HSE06": 0.09, "DD-r²SCAN": 0.03, "HISS": 0.06}, {"member": "Fe_Ga–Li_i", "note": "It lies on site 2 of Ga's 2 kinds (6 O at a mean 2.00 Å in the crystal). Its own record has further notes.", "DD-r²SCAN": 0.03, "HISS": 0.08}, {"member": "F_O–Fe_Ga", "note": "It lies on site 1 of O's 3 kinds (3 Ga at a mean 1.91 Å in the crystal) and site 2 of Ga's 2 kinds (6 O at a mean 2.00 Å in the crystal). Its own record has further notes. DD-r²SCAN's and r²SCAN's rest on an extended curve.", "DD-r²SCAN": 0.05}, {"member": "Fe_Ga–Si_Ga", "note": "Its own record has further notes.", "HSE06": 0.09, "DD-r²SCAN": 0.03, "HISS": 0.07}, {"member": "Fe_Ga–Zn_Ga", "note": "Its own record has further notes.", "DD-r²SCAN": 0.0, "HISS": 0.04}, {"member": "Fe_Ga–Ge_Ga", "note": "Its own record has further notes.", "DD-r²SCAN": 0.03, "HISS": 0.08}]}]}